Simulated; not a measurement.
{"formula": "Ag(C8H6ON4S)(PF6)", "space_group": "Cm", "property": "effective masses", "method": {"name": "r²SCAN+rVV10 without spin–orbit coupling or phonons, as the bare bands' conductivity masses, averaged over each edge's carriers at 300 K", "program": "The DFT code and BoltzTraP2 26.3.1"}, "notes": ["The layers lie in the ab plane.", "A carrier's mass is the harmonic mean over directions.", "The distance to the next band is the least at one k-point, among the states within 0.1 eV of the edge.", "Values are capped at 50 mₑ. A heavier mass is only rough, and the interpolation's noise can make it far too light.", "Coordinates of k are in the reciprocal axes of the conventional cell.", "The remaining notes are on the crystal's structure and ground state.", "r²SCAN+rVV10 puts Cu's and Ag's filled d levels too high, so such a compound's gap is typically 0.6 to 1.1 eV too narrow, and can close."], "caution": "Some of these results are doubtful; see the notes after them.", "structure": {"cell": {"a": 10.909, "b": 10.077, "c": 5.78, "beta": 112.08}, "sites": [["Ag", "2a", 0.0039, 0, 0.0064], ["C", "4b", 0.1437, 0.289, 0.1065], ["C", "4b", 0.1743, 0.177, 0.7881], ["C", "4b", 0.251, 0.368, 0.1247], ["C", "4b", 0.2838, 0.2548, 0.8152], ["P", "2a", 0.4256, 0, 0.4428], ["O", "2a", 0.9599, 0, 0.418], ["N", "4b", 0.1065, 0.1915, 0.9366], ["N", "4b", 0.3223, 0.3498, 0.9866], ["H", "4b", 0.0879, 0.3028, 0.2255], ["H", "4b", 0.1406, 0.1018, 0.645], ["H", "4b", 0.3422, 0.2385, 0.7019], ["S", "2a", 0.814, 0, 0.3579], ["F", "2a", 0.2691, 0, 0.3987], ["F", "2a", 0.3885, 0, 0.1462], ["F", "2a", 0.4623, 0, 0.7394], ["F", "2a", 0.5818, 0, 0.4892], ["F", "4b", 0.4262, 0.161, 0.4415]], "relaxed_in": "r²SCAN+rVV10", "starting_structure": "a measured one from the Crystallography Open Database"}, "values": {"electron_mass_mₑ": 2.8, "electron_masses_by_direction_mₑ": {"along b": 1.1, "at 4° from c": 5.6, "at 4° from the normal to the bc plane": "over 50"}, "electron_mass_within_layers_mₑ": 2.1, "electron_density_of_states_mass_mₑ": 5.3, "effective_density_of_conduction_states_at_300_K_per_cm3": 3e+20, "conduction_bottom_at": "zone-boundary point k = (0, 0, 0.5)", "distance_to_the_next_conduction_band_eV": 0.36, "hole_mass_mₑ": 1.9, "hole_masses_by_direction_mₑ": {"along b": 1.2, "at 2° from a": 1.5, "at 2° from the normal to the ab plane": 12}, "hole_mass_within_layers_mₑ": 1.3, "hole_density_of_states_mass_mₑ": 2.3, "effective_density_of_valence_states_at_300_K_per_cm3": 8.7e+19, "valence_top_at": "zone-boundary point k = (0, 0, 0.5)", "distance_to_the_next_valence_band_eV": 1.02}, "ground_state": {"method": "r²SCAN+rVV10", "program": "dft", "energy_above_hull_meV_per_atom": 268, "magnetic_order": "none"}, "notes_on_the_results": {"notes": ["Electrons, whose edge lies at the zone-boundary point k = (0, 0, 0.5): 1.14 mₑ along b, 5.57 at 4° from c and 65 at 4° from the normal to the bc plane, with a harmonic mean of 2.79. Within the layers the mass runs from 1.14 mₑ along b to 20.8 along a, with a harmonic mean of 2.15. Their density-of-states mass, with all bands and valleys, is 5.25 mₑ. At the edge's own wavevector, the next band lies 0.50 eV higher. Among the states within 0.1 eV of the edge, that vertical distance falls to about 0.36 eV.", "The gap of these bands, 1.50 eV, is well under HSE06's with spin–orbit coupling, 2.66, so their edges may be other states than the real ones, or have other shapes.", "The remaining notes are on the crystal's structure and ground state.", "Its volume ends 7% smaller than in the measured structure from which it began. The calculation leaves out thermal and zero-point expansion."], "on_the_method": {"known_error": "These bands' gap is far from HSE06's, which our tests don't cover, and a light band's mass can then be off by a factor of two or more."}}, "run_times": {"this_property": ["r²SCAN+rVV10 single point with band energies, 5 runs (28 atoms, 36 k-points): from 16 s (bands at 54 k-points) to 46 s (bands at 282 k-points) on 16 vCPUs (AMD EPYC), summing to 2.6 min.", "BoltzTraP2, band interpolation and Boltzmann transport (28 atoms, 3 bands, 433 irreducible k-points): 4 s on 4 vCPUs (AMD EPYC).", "Together these used 42 vCPU-minutes."]}}